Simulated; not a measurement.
{"formula": "LiMn2F6", "space_group": "C2", "property": "refractive index and optical absorption", "method": {"name": "r²SCAN+U by independent particles, moved to HSE06's gap, without excitons, local fields, phonons or spin–orbit coupling", "program": "dft", "known_error": "We have no test on magnets, and in our tests on 54 other crystals with direct gaps over 1.2 eV, it missed the refractive index measured below the gap by 3% on average."}, "notes": ["The onsets share the error of HSE06's gap. In our tests on 44 magnetic insulators of 3d metals, HSE06 missed the measured gap, mostly an edge of absorption, by 0.7 eV on average, and was usually too wide.", "Coordinates of k are in the reciprocal axes of the conventional cell.", "The remaining notes are on the crystal's structure and ground state.", "In our tests on five chlorides and bromides, the gap in r²SCAN with a U was up to 1.5 eV too narrow. We have tested no fluoride, whose gap may be several eV too narrow.", "r²SCAN+U can choose the wrong magnetic order, or give one to a crystal that really has none."], "caution": "Some of these results are doubtful; see the notes after them.", "structure": {"cell": {"a": 5.553, "b": 8.82, "c": 4.418, "beta": 92.01}, "sites": [["Li", "2a", 0, 0, 0], ["Mn", "2b", 0, 0.3087, 0.5], ["Mn", "2b", 0, 0.657, 0.5], ["F", "4c", 0.137, 0.5018, 0.2725], ["F", "4c", 0.1455, 0.8091, 0.2731], ["F", "4c", 0.1694, 0.1504, 0.2458]], "relaxed_in": "r²SCAN+U (U = 1.7 eV on Mn)", "starting_structure": "a calculated one from the Materials Project"}, "values": {"refractive_index_at_long_wavelengths": 1.55, "electronic_permittivity": 2.39, "refractive_index_at_589_nm": 1.61, "refractive_index_at_589_nm_by_polarisation": {"at 37° from c": 1.47, "at 35° from a": 1.58, "along b": 1.77}, "birefringence_at_long_wavelengths": 0.181, "birefringence_at_589_nm": 0.305, "abbe_number": null, "onset_of_direct_absorption_at_1_per_μm_eV": 2.69, "onset_above_band_gap_eV": 0.2, "onset_of_direct_absorption_at_10_per_μm_eV": 2.69, "direct_absorption_at_589_nm_per_μm": 0, "efficiency_of_an_ideal_solar_cell_0.5_μm_thick_by_direct_absorption_percent": 5.3}, "ground_state": {"method": "r²SCAN+U", "program": "dft", "energy_above_hull_meV_per_atom": 73, "magnetic_order": "ferromagnetic", "kind_of_order_is_decided_in_this_method": false}, "notes_on_the_results": {"notes": ["Every transition is moved up by 1.46 eV, which makes the least direct gap 2.69 eV, as in HSE06. The band gap in HSE06 is 2.49 eV, and without phonons nothing is absorbed between the two.", "The transition across r²SCAN+U's least direct gap, at the zone-boundary point k = (0.5, 0.5, −0.5), is weak: its Kane energy 2|p|²/m is 0.05 eV, as a mean over polarisations. No transition at that point up to 3.0 eV higher has a mean Kane energy of 1 eV. But absorption is strong just above that gap, so the transition across the least direct gap doesn't describe the edge.", "Some polarisation reaches 1 per μm at 2.69 eV, and each has done so by 2.93 eV. But they don't all reach it at once until 7.21 eV.", "Up to 10 eV, the mean ε₂, smoothed by 0.1 eV, has 5 peaks, of which the lowest in energy and the most prominent are 0.21 at 4.4 eV, 0.96 at 6.6 eV, 1.1 at 7.3 eV and 1.4 at 8.1 eV.", "The mean index rises by 0.2072 from 656 to 486 nm, for an Abbe number of 3.0, which doesn't count, since the crystal absorbs at or near those wavelengths.", "Sunlight (AM1.5G) offers 6.4 mA/cm² above the band gap of 2.49 eV, of which a film 500 nm thick on a mirror, with no reflection at its front, absorbs 2.6 by direct transitions. With only the radiative loss of a perfect absorber with that gap, a film's efficiency would be 5.3%. That is as uncertain as the absorption near the edge.", "The shift exceeds the gap that it corrects, so the strength of the absorption near the edge is uncertain. Where that absorption is strong, the index is uncertain too, even at long wavelengths. In a magnet one shift for all transitions is crude, and those within an ion's own shell, which colour many such crystals, are missing.", "The remaining notes are on the crystal's structure and ground state.", "Another structure of this formula, one from the Materials Project in space group P321, lies 65 meV per atom below the crystal.", "The magnetic order is undecided, since the lowest states are too close to rank with confidence.", "The gap depends on the order: in r²SCAN+U and on the same k-points, another state, with opposed spins and no net moment, has a gap that is 0.18 eV wider."]}, "run_times": {"this_property": ["HSE06 single point with band energies (9 atoms, 64 k-points, bands at 2 k-points, spin-polarised): 40 s on 16 vCPUs (Intel Xeon).", "r²SCAN+U single point with independent-particle optics (9 atoms, 360 k-points, 180-point k-mesh for the optics, 78 bands, k·p interpolation between the k-points, spin-polarised): 62 s on 16 vCPUs (Intel Xeon).", "r²SCAN+U single point with independent-particle optics (9 atoms, 360 k-points, 1 k-point for the optics, 22 empty bands, spin-polarised): 61 s on 16 vCPUs (Intel Xeon).", "Together these used 43 vCPU-minutes."]}}